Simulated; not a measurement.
{"formula": "Pb3(B3O7)(NO3)", "space_group": "Pnma", "property": "formation and cohesive energy", "units": {"formation energy": "eV per atom", "cohesive energy": "eV per atom"}, "notes": ["The measured volume is a single paper's, mostly at room temperature, and other papers' can differ from it by 1 or 2%.", "These energies are for 0 K, without zero-point motion, and without spin–orbit coupling unless their method names it.", "The starting structure is a measured one from the Crystallography Open Database, with 68 atoms in the primitive cell.", "A method without structure_from relaxed the crystal itself. Its time sums all of its runs on this crystal, with any search of magnetic orders. A method with structure_from starts from that ground state, whose runs its time leaves out, and so does one with relaxed_again_from, which then relaxes the crystal by its own method. Runs on elements and free atoms, which many crystals share, are mostly left out too. Machines differ, so like runs' times can differ severalfold. K-points are counted before symmetry."], "calculated": {"the local density approximation": [{"method": "LDA", "program": "our DFT code", "notes": ["Its PAW files were made for PBE, and in tests two programs' LDA formation energies typically differed by 0.01 eV per atom, and by 0.02 in oxides."], "values": {"formation energy": -1.883}, "volume_above_measured_percent": -5.0, "vCPU_hours": 0.67, "longest_run": "Our DFT code, LDA relaxation (68 atoms, 12 k-points, 11 steps): 35 s on 16 vCPUs (Intel Xeon)"}], "GGAs": [{"method": "BLYP", "program": "our DFT code", "caution": "Some of these results are doubtful; see the notes after them.", "values": {"formation energy": -1.668}, "volume_above_measured_percent": 14.4, "vCPU_hours": 0.77, "longest_run": "Our DFT code, BLYP relaxation (68 atoms, 12 k-points, 12 steps): 59 s on 16 vCPUs (Intel Xeon)", "notes_on_the_results": {"notes": ["Its relaxation moved far from the starting structure, so its bonding may differ from the real crystal's."]}}, {"method": "PBE", "program": "VASP 6.6.1", "values": {"formation energy": -1.607}, "volume_above_measured_percent": 8.5}, {"method": "PBE", "program": "our DFT code", "values": {"formation energy": -1.606}, "volume_above_measured_percent": 8.3, "vCPU_hours": 0.65, "longest_run": "Our DFT code, PBE relaxation (68 atoms, 12 k-points, 14 steps): 39 s on 16 vCPUs (AMD EPYC)"}, {"method": "PBEsol", "program": "our DFT code", "values": {"formation energy": -1.663}, "volume_above_measured_percent": 0.9, "vCPU_hours": 0.69, "longest_run": "Our DFT code, PBEsol relaxation (68 atoms, 12 k-points, 13 steps): 45 s on 16 vCPUs (Intel Xeon)"}, {"method": "PBEsol", "program": "VASP 6.6.1", "values": {"formation energy": -1.665}, "volume_above_measured_percent": 1.1}, {"method": "revPBE", "program": "our DFT code", "caution": "Some of these results are doubtful; see the notes after them.", "values": {"formation energy": -1.494}, "volume_above_measured_percent": 14.8, "vCPU_hours": 0.64, "longest_run": "Our DFT code, revPBE relaxation (68 atoms, 12 k-points, 13 steps): 36 s on 16 vCPUs (AMD EPYC)", "notes_on_the_results": {"notes": ["Its relaxation moved far from the starting structure, so its bonding may differ from the real crystal's."]}}, {"method": "RPBE", "program": "our DFT code", "caution": "Some of these results are doubtful; see the notes after them.", "values": {"formation energy": -1.498}, "volume_above_measured_percent": 16.8, "vCPU_hours": 0.67, "longest_run": "Our DFT code, RPBE relaxation (68 atoms, 12 k-points, 13 steps): 33 s on 16 vCPUs (AMD EPYC)", "notes_on_the_results": {"notes": ["Its relaxation moved far from the starting structure, so its bonding may differ from the real crystal's."]}}], "GGAs with dispersion forces": [{"method": "BEEF-vdW", "program": "VASP 6.6.1", "values": {"formation energy": -1.614}, "volume_above_measured_percent": 9.8}, {"method": "optB86b-vdW", "program": "VASP 6.6.1", "values": {"formation energy": -1.716}, "volume_above_measured_percent": 0.9}, {"method": "optB88-vdW", "program": "VASP 6.6.1", "values": {"formation energy": -1.768}, "volume_above_measured_percent": 2.0}, {"method": "PBE+D3", "program": "our DFT code", "values": {"formation energy": -1.639}, "volume_above_measured_percent": 2.7, "vCPU_hours": 0.8, "longest_run": "Our DFT code, PBE+D3 single point (68 atoms, 12 k-points, spin-polarised): 48 s on 16 vCPUs (Intel Xeon)"}, {"method": "rev-vdW-DF2", "program": "VASP 6.6.1", "values": {"formation energy": -1.707}, "volume_above_measured_percent": 1.8}, {"method": "revPBE+D3", "program": "our DFT code", "caution": "Some of these results are doubtful; see the notes after them.", "values": {"formation energy": -1.56}, "volume_above_measured_percent": 3.2, "vCPU_hours": 1.0, "longest_run": "Our DFT code, revPBE+D3 relaxation (68 atoms, 12 k-points, 12 steps): 76 s on 16 vCPUs (AMD EPYC)", "notes_on_the_results": {"notes": ["D3's coefficients change steeply with this crystal's size, which may have given it a false cell, energy, modulus or magnetic order."]}}, {"method": "rVV10", "program": "VASP 6.6.1", "values": {"formation energy": -1.716}, "volume_above_measured_percent": 2.8}, {"method": "vdW-DF-cx", "program": "VASP 6.6.1", "values": {"formation energy": -1.668}, "volume_above_measured_percent": 0.3}, {"method": "vdW-DF2", "program": "VASP 6.6.1", "values": {"formation energy": -1.775}, "volume_above_measured_percent": 9.9}, {"method": "vdW-DF3-opt2", "program": "VASP 6.6.1", "values": {"formation energy": -1.736}, "volume_above_measured_percent": 0.7}], "meta-GGAs": [{"method": "LAK", "program": "VASP 6.6.1", "values": {"formation energy": -1.774}, "volume_above_measured_percent": 3.7}, {"method": "MS2", "program": "VASP 6.6.1", "values": {"formation energy": -1.59}, "volume_above_measured_percent": 0.8}, {"method": "revTPSS", "program": "VASP 6.6.1", "notes": ["In our tests this functional took one or more elements, which it isn't run on, to energies that seem too low by over 0.1 eV per atom. A compound could do the same."], "values": {"formation energy": -1.571}, "volume_above_measured_percent": 2.9}, {"method": "r²SCAN", "program": "our DFT code", "values": {"formation energy": -1.736, "cohesive energy": 5.28}, "volume_above_measured_percent": 1.2, "vCPU_hours": 0.78, "longest_run": "Our DFT code, r²SCAN single point (68 atoms, 12 k-points, spin-polarised): 53 s on 16 vCPUs (Intel Xeon)"}, {"method": "r²SCAN", "program": "VASP 6.6.1", "values": {"formation energy": -1.73, "cohesive energy": 5.25}, "volume_above_measured_percent": 1.3}, {"method": "r²SCAN+D3", "program": "our DFT code", "values": {"formation energy": -1.754}, "volume_above_measured_percent": -0.9, "vCPU_hours": 0.72, "longest_run": "Our DFT code, r²SCAN+D3 relaxation (68 atoms, 12 k-points, 10 steps): 58 s on 16 vCPUs (Intel Xeon)"}, {"method": "r²SCAN+D4", "program": "our DFT code", "values": {"formation energy": -1.768}, "volume_above_measured_percent": -0.4, "vCPU_hours": 0.96, "longest_run": "Our DFT code, r²SCAN+D4 relaxation (68 atoms, 12 k-points, 10 steps): 64 s on 16 vCPUs (AMD EPYC)"}, {"method": "r²SCAN+rVV10", "program": "our DFT code", "values": {"formation energy": -1.771, "cohesive energy": 5.39}, "volume_above_measured_percent": -1.9, "vCPU_hours": 0.98, "longest_run": "Our DFT code, r²SCAN+rVV10 relaxation (68 atoms, 12 k-points, 11 steps): 59 s on 16 vCPUs (Intel Xeon)"}, {"method": "SCAN", "program": "VASP 6.6.1", "values": {"formation energy": -1.703}, "volume_above_measured_percent": 0.2}, {"method": "r²SCAN+rVV10, corrected for spin–orbit coupling", "program": "our DFT code", "structure_from": "r²SCAN+rVV10", "spin_orbit_shift_from": {"formation energy": "r²SCAN+rVV10+SOC in our DFT code"}, "values": {"formation energy": -1.72}, "vCPU_hours": 0.74, "longest_run": "Our DFT code, r²SCAN+rVV10+SOC single point with band energies (68 atoms, 8 k-points, bands at 12 k-points): 2.8 min on 16 vCPUs (Intel Xeon)"}, {"method": "r²SCAN, corrected for spin–orbit coupling", "program": "our DFT code", "structure_from": "r²SCAN", "spin_orbit_shift_from": {"formation energy": "r²SCAN+SOC in our DFT code"}, "values": {"formation energy": -1.684}, "vCPU_hours": 0.2, "longest_run": "Our DFT code, r²SCAN+SOC single point with band energies (68 atoms, 8 k-points, bands at 13 k-points): 46 s on 16 vCPUs (AMD EPYC)"}], "hybrid functionals": [{"method": "B3LYP", "program": "our DFT code", "values": {"formation energy": -1.73}, "volume_above_measured_percent": 9.0, "vCPU_hours": 2.6, "longest_run": "Our DFT code, B3LYP relaxation (68 atoms, 4 k-points, 10 steps): 1.8 min on 32 vCPUs (AMD EPYC)"}, {"method": "HSE06", "program": "our DFT code", "values": {"formation energy": -1.631}, "volume_above_measured_percent": 4.0, "vCPU_hours": 3.0, "longest_run": "Our DFT code, HSE06 relaxation (68 atoms, 4 k-points, 10 steps): 98 s on 32 vCPUs (AMD EPYC)"}, {"method": "HSE06", "program": "VASP 6.6.1", "values": {"formation energy": -1.643}, "volume_above_measured_percent": 3.9}, {"method": "HSE06+D3", "program": "our DFT code", "values": {"formation energy": -1.649}, "volume_above_measured_percent": -1.5, "vCPU_hours": 3.7, "longest_run": "Our DFT code, HSE06+D3 relaxation (68 atoms, 4 k-points, 9 steps): 6.3 min on 16 vCPUs (Intel Xeon)"}, {"method": "HSEsol", "program": "our DFT code", "values": {"formation energy": -1.685}, "volume_above_measured_percent": -1.1, "vCPU_hours": 8.7, "longest_run": "Our DFT code, HSEsol relaxation (68 atoms, 4 k-points, 9 steps): 11 min on 32 vCPUs (AMD EPYC)"}, {"method": "PBE0", "program": "our DFT code", "values": {"formation energy": -1.64}, "volume_above_measured_percent": 3.7, "vCPU_hours": 2.5, "longest_run": "Our DFT code, PBE0 relaxation (68 atoms, 4 k-points, 10 steps): 92 s on 32 vCPUs (AMD EPYC)"}, {"method": "r²SCAN0", "program": "our DFT code", "values": {"formation energy": -1.734}, "volume_above_measured_percent": -0.3, "vCPU_hours": 2.4, "longest_run": "Our DFT code, r²SCAN0 relaxation (68 atoms, 4 k-points, 9 steps): 2.0 min on 32 vCPUs (AMD EPYC)"}, {"method": "r²SCANh", "program": "our DFT code", "values": {"formation energy": -1.735}, "volume_above_measured_percent": 0.6, "vCPU_hours": 2.3, "longest_run": "Our DFT code, r²SCANh single point with band energies (68 atoms, 8 k-points, bands at 1 k-point): 76 s on 32 vCPUs (AMD EPYC)"}, {"method": "HSE06, corrected for spin–orbit coupling", "program": "our DFT code", "structure_from": "HSE06", "spin_orbit_shift_from": {"formation energy": "r²SCAN+SOC in our DFT code"}, "values": {"formation energy": -1.579}, "vCPU_hours": 2.2, "longest_run": "Our DFT code, HSE06+SOC single point with band energies (68 atoms, 4 k-points, bands at 1 k-point): 3.6 min on 32 vCPUs (AMD EPYC)"}]}, "without_a_value": [{"methods": ["AM05 in VASP"], "why": "It ran, and gave no value of this that we count. Its report says: Elemental O couldn't be calculated in AM05, so there is no formation energy."}, {"methods": ["r²SCAN in ABINIT"], "why": "It gave no result. Our own script stopped ABINIT's run of band energies, because its log had been silent for 30 minutes. But ABINIT logs only the first k-point of such a run, so it was probably still working. That is listed as an error, though the stop was ours."}, {"methods": ["r²SCAN-L in VASP"], "why": "Our set-up doesn't run it."}, {"methods": ["OFR2 in VASP"], "why": "Our set-up doesn't run it."}]}